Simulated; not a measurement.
{"series": "A free film of a compound in the phase rutile (P4₂/mnm) with (101) faces, 6 layers of cations thick, in a 2×1 cell, at its crystal's own lattice, with 1 × (O replaced by 2 F) on each face of the cell", "what_changes": "the compound", "about": "These values are gathered from the members' own records, and the series may have further members that aren't given here. A pair of members is compared in the methods that have both. The methods disagree on it if two put it in opposite orders, each by more than any stated margin, and it's otherwise too close to tell if one is within that margin. Signs are counted likewise. A percentage is null where the mean size is within the margin. Agreement between methods doesn't show that they're right.", "quantities": [{"quantity": "the mean surface energy of its two faces, against free HF and H2O at 0 K, in J/m²", "methods_and_checks": ["Single points, in VASP unless another code is named, on r²SCAN+rVV10 structures that the learned potential PET-MAD searched, at 0 K with static nuclei. One-shot HSE06 is HSE06's energy and levels on r²SCAN+rVV10's orbitals, without self-consistency. It hasn't been checked against measurements. A search with twice the effort, from another seed, found a lower form, by over 0.02 J/m², in 3 of 34 films with an ending or moved ions that keep their phase. The largest gain was 0.09 J/m², or 8% of their mean surface energy. The records give the forms so found, but a film with no such start may have missed as much."], "members": [{"member": "TiO2", "r²SCAN+rVV10": 0.762, "r²SCAN": 0.557, "PBEsol": 0.517, "LDA": 0.678, "one-shot HSE06": 0.481}, {"member": "GeO2", "r²SCAN+rVV10": 1.438, "r²SCAN": 1.183, "PBEsol": 1.048, "LDA": 1.304, "one-shot HSE06": 1.05}], "agreement": {"margin": 0.02, "all methods": {"on_each_member's_sign": {"agree": 2, "disagree": 0}, "on_each_pair's_order": {"agree": 1, "disagree": 0}}, "r²SCAN against r²SCAN+rVV10": {"on_each_member's_sign": {"agree": 2, "disagree": 0}, "on_each_pair's_order": {"agree": 1, "disagree": 0}, "mean_difference": -0.23, "mean_absolute_difference_as_percent_of_the_mean_size": 20.9, "mean_absolute_difference_in_changes_between_members_as_percent_of_their_mean_size": 7.4}, "PBEsol against r²SCAN+rVV10": {"on_each_member's_sign": {"agree": 2, "disagree": 0}, "on_each_pair's_order": {"agree": 1, "disagree": 0}, "mean_difference": -0.317, "mean_absolute_difference_as_percent_of_the_mean_size": 28.9, "mean_absolute_difference_in_changes_between_members_as_percent_of_their_mean_size": 21.4}, "LDA against r²SCAN+rVV10": {"on_each_member's_sign": {"agree": 2, "disagree": 0}, "on_each_pair's_order": {"agree": 1, "disagree": 0}, "mean_difference": -0.109, "mean_absolute_difference_as_percent_of_the_mean_size": 9.9, "mean_absolute_difference_in_changes_between_members_as_percent_of_their_mean_size": 7.4}, "one-shot HSE06 against r²SCAN+rVV10": {"on_each_member's_sign": {"agree": 2, "disagree": 0}, "on_each_pair's_order": {"agree": 1, "disagree": 0}, "mean_difference": -0.334, "mean_absolute_difference_as_percent_of_the_mean_size": 30.4, "mean_absolute_difference_in_changes_between_members_as_percent_of_their_mean_size": 15.8}}}, {"quantity": "the film's energy over the compound's usual crystal, against free HF and H2O at 0 K, in meV per cation", "methods_and_checks": ["Single points, in VASP unless another code is named, on r²SCAN+rVV10 structures that the learned potential PET-MAD searched, at 0 K with static nuclei. One-shot HSE06 is HSE06's energy and levels on r²SCAN+rVV10's orbitals, without self-consistency. It hasn't been checked against measurements. A search with twice the effort, from another seed, found a lower form, by over 0.02 J/m², in 3 of 34 films with an ending or moved ions that keep their phase. The largest gain was 0.09 J/m², or 8% of their mean surface energy. The records give the forms so found, but a film with no such start may have missed as much."], "members": [{"member": "TiO2", "r²SCAN+rVV10": 198.0, "r²SCAN": 144.9, "PBEsol": 134.4, "LDA": 176.2, "one-shot HSE06": 125.1}, {"member": "GeO2", "r²SCAN+rVV10": 346.5, "r²SCAN": 285.1, "PBEsol": 252.6, "LDA": 314.3, "one-shot HSE06": 253.1}], "agreement": {"margin": 3.0, "all methods": {"on_each_member's_sign": {"agree": 2, "disagree": 0}, "on_each_pair's_order": {"agree": 1, "disagree": 0}}, "r²SCAN against r²SCAN+rVV10": {"on_each_member's_sign": {"agree": 2, "disagree": 0}, "on_each_pair's_order": {"agree": 1, "disagree": 0}, "mean_difference": -57.2, "mean_absolute_difference_as_percent_of_the_mean_size": 21.0, "mean_absolute_difference_in_changes_between_members_as_percent_of_their_mean_size": 5.6}, "PBEsol against r²SCAN+rVV10": {"on_each_member's_sign": {"agree": 2, "disagree": 0}, "on_each_pair's_order": {"agree": 1, "disagree": 0}, "mean_difference": -78.8, "mean_absolute_difference_as_percent_of_the_mean_size": 28.9, "mean_absolute_difference_in_changes_between_members_as_percent_of_their_mean_size": 20.4}, "LDA against r²SCAN+rVV10": {"on_each_member's_sign": {"agree": 2, "disagree": 0}, "on_each_pair's_order": {"agree": 1, "disagree": 0}, "mean_difference": -27.0, "mean_absolute_difference_as_percent_of_the_mean_size": 9.9, "mean_absolute_difference_in_changes_between_members_as_percent_of_their_mean_size": 7.0}, "one-shot HSE06 against r²SCAN+rVV10": {"on_each_member's_sign": {"agree": 2, "disagree": 0}, "on_each_pair's_order": {"agree": 1, "disagree": 0}, "mean_difference": -83.2, "mean_absolute_difference_as_percent_of_the_mean_size": 30.5, "mean_absolute_difference_in_changes_between_members_as_percent_of_their_mean_size": 13.8}}}, {"quantity": "the film's gap, in eV", "methods_and_checks": ["Single points, in VASP unless another code is named, on r²SCAN+rVV10 structures that the learned potential PET-MAD searched, at 0 K with static nuclei. One-shot HSE06 is HSE06's energy and levels on r²SCAN+rVV10's orbitals, without self-consistency. The crystals' ionisation energies in HSE06, one-shot or self-consistent, against 9 from photoemission on oxides and GaN: 7% off on average (our mark is 10%), and 3 are too large in size; the changes between them are 71% off (mark 50%), and 24 of 27 go the right way. This missed our marks. A search with twice the effort, from another seed, found a lower form, by over 0.02 J/m², in 3 of 34 films with an ending or moved ions that keep their phase. The largest gain was 0.09 J/m², or 8% of their mean surface energy. The records give the forms so found, but a film with no such start may have missed as much. One-shot gaps are wider than self-consistent ones by 10% in TiO2, 32% in CeO2, and within 5% of them in our other compounds that had both."], "members": [{"member": "TiO2", "r²SCAN+rVV10": 2.41, "one-shot HSE06": 4.01}, {"member": "GeO2", "r²SCAN+rVV10": 2.86, "one-shot HSE06": 4.06}], "agreement": {"margin": 0.05, "one-shot HSE06 against r²SCAN+rVV10": {"on_each_member's_sign": {"agree": 2, "disagree": 0}, "on_each_pair's_order": {"agree": 0, "disagree": 0, "too_close_to_tell": 1}, "mean_difference": 1.4, "mean_absolute_difference_as_percent_of_the_mean_size": 53.1, "mean_absolute_difference_in_changes_between_members_as_percent_of_their_mean_size": 88.9}}}, {"quantity": "the crystal's ionisation energy through the film's faces, as their mean, in eV", "methods_and_checks": ["Single points, in VASP unless another code is named, on r²SCAN+rVV10 structures that the learned potential PET-MAD searched, at 0 K with static nuclei. One-shot HSE06 is HSE06's energy and levels on r²SCAN+rVV10's orbitals, without self-consistency. The crystals' ionisation energies in HSE06, one-shot or self-consistent, against 9 from photoemission on oxides and GaN: 7% off on average (our mark is 10%), and 3 are too large in size; the changes between them are 71% off (mark 50%), and 24 of 27 go the right way. This missed our marks. A search with twice the effort, from another seed, found a lower form, by over 0.02 J/m², in 3 of 34 films with an ending or moved ions that keep their phase. The largest gain was 0.09 J/m², or 8% of their mean surface energy. The records give the forms so found, but a film with no such start may have missed as much. One-shot gaps are wider than self-consistent ones by 10% in TiO2, 32% in CeO2, and within 5% of them in our other compounds that had both."], "members": [{"member": "TiO2", "r²SCAN+rVV10": 7.65, "one-shot HSE06": 8.34}, {"member": "GeO2", "r²SCAN+rVV10": 9.28, "one-shot HSE06": 10.17}], "agreement": {"margin": 0.05, "one-shot HSE06 against r²SCAN+rVV10": {"on_each_member's_sign": {"agree": 2, "disagree": 0}, "on_each_pair's_order": {"agree": 1, "disagree": 0}, "mean_difference": 0.79, "mean_absolute_difference_as_percent_of_the_mean_size": 9.3, "mean_absolute_difference_in_changes_between_members_as_percent_of_their_mean_size": 12.3}}}, {"quantity": "the energy of the change from the bare film, against free HF and H2O at 0 K, in eV for each (O replaced by 2 F)", "methods_and_checks": ["Single points, in VASP unless another code is named, on r²SCAN+rVV10 structures that the learned potential PET-MAD searched, at 0 K with static nuclei. One-shot HSE06 is HSE06's energy and levels on r²SCAN+rVV10's orbitals, without self-consistency. It hasn't been checked against measurements. A search with twice the effort, from another seed, found a lower form, by over 0.02 J/m², in 3 of 34 films with an ending or moved ions that keep their phase. The largest gain was 0.09 J/m², or 8% of their mean surface energy. The records give the forms so found, but a film with no such start may have missed as much."], "members": [{"member": "TiO2", "r²SCAN+rVV10": -2.187, "r²SCAN": -2.126, "PBEsol": -1.907, "LDA": -2.14, "one-shot HSE06": -1.942}, {"member": "GeO2", "r²SCAN+rVV10": -1.811, "r²SCAN": -1.759, "PBEsol": -1.617, "LDA": -1.85, "one-shot HSE06": -1.595}], "agreement": {"margin": 0.03, "all methods": {"on_each_member's_sign": {"agree": 2, "disagree": 0}, "on_each_pair's_order": {"agree": 1, "disagree": 0}}, "r²SCAN against r²SCAN+rVV10": {"on_each_member's_sign": {"agree": 2, "disagree": 0}, "on_each_pair's_order": {"agree": 1, "disagree": 0}, "mean_difference": 0.0565, "mean_absolute_difference_as_percent_of_the_mean_size": 2.8, "mean_absolute_difference_in_changes_between_members_as_percent_of_their_mean_size": 2.4}, "PBEsol against r²SCAN+rVV10": {"on_each_member's_sign": {"agree": 2, "disagree": 0}, "on_each_pair's_order": {"agree": 1, "disagree": 0}, "mean_difference": 0.237, "mean_absolute_difference_as_percent_of_the_mean_size": 11.9, "mean_absolute_difference_in_changes_between_members_as_percent_of_their_mean_size": 22.9}, "LDA against r²SCAN+rVV10": {"on_each_member's_sign": {"agree": 2, "disagree": 0}, "on_each_pair's_order": {"agree": 1, "disagree": 0}, "mean_difference": 0.004, "mean_absolute_difference_as_percent_of_the_mean_size": 2.2, "mean_absolute_difference_in_changes_between_members_as_percent_of_their_mean_size": 22.9}, "one-shot HSE06 against r²SCAN+rVV10": {"on_each_member's_sign": {"agree": 2, "disagree": 0}, "on_each_pair's_order": {"agree": 1, "disagree": 0}, "mean_difference": 0.23, "mean_absolute_difference_as_percent_of_the_mean_size": 11.5, "mean_absolute_difference_in_changes_between_members_as_percent_of_their_mean_size": 7.7}}}, {"quantity": "the mean surface stress, in N/m", "methods_and_checks": ["Single points, in VASP unless another code is named, on r²SCAN+rVV10 structures that the learned potential PET-MAD searched, at 0 K with static nuclei. One-shot HSE06 is HSE06's energy and levels on r²SCAN+rVV10's orbitals, without self-consistency. It hasn't been checked against measurements. A search with twice the effort, from another seed, found a lower form, by over 0.02 J/m², in 3 of 34 films with an ending or moved ions that keep their phase. The largest gain was 0.09 J/m², or 8% of their mean surface energy. The records give the forms so found, but a film with no such start may have missed as much."], "members": [{"member": "TiO2", "r²SCAN+rVV10": 0.08}, {"member": "GeO2", "r²SCAN+rVV10": -0.43}]}]}